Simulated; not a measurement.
{"formula": "ZnSiN2", "space_group": "Pna2_1", "property": "the gap in a hybrid whose share of exact exchange follows the crystal's screening", "method": {"name": "a dielectric-dependent hybrid, starting from the crystal as relaxed in r²SCAN", "program": "dft", "run_in": "DD-r²SCANH with spin–orbit coupling", "in_general": "DD-r²SCANH is r²SCAN with a share 1/ε∞ of exact exchange at every range. Elements beyond Ni bring spin–orbit coupling, except beside some lanthanides. Zero-point motion, narrowing wide gaps by up to 1 eV, is omitted. Allowing for both, over 39 solids (Riemelmoser et al., 2026, Nat. Commun. 17, 8323) its mean error was 0.1 eV for gaps under 4.5 eV and 0.4 above. HSE06 rivals it only below 2 eV. The DFT code gives the permittivity and the levels, and our own scripts find the band edges among them.", "caveats": ["This hybrid has no fitted number, but its authors chose r²SCAN as its base by agreement with measured band gaps, and this crystal may have been among those compared."]}, "notes": ["The DFT code calculated the crystal as relaxed in r²SCAN, with no atom moved, in the dielectric-dependent hybrid DD-r²SCANH, which here is r²SCAN with 20.9% exact exchange at every range."], "structure": {"cell": {"a": 5.235, "b": 6.254, "c": 5.022}, "sites": [["Zn", "4a", 0.0836, 0.1245, 0], ["Si", "4a", 0.0727, 0.6251, 0.001], ["N", "4a", 0.0555, 0.5988, 0.3469], ["N", "4a", 0.1077, 0.1519, 0.4055]], "relaxed_in": "r²SCAN", "starting_structure": "a calculated one from the Materials Project"}, "values": {"band_gap_by_DD-r²SCANH_in_eV": 5.57, "excess_of_the_least_direct_gap_over_the_band_gap_by_DD-r²SCANH_in_eV": 0.31, "electronic_permittivity_by_r²SCAN": 4.79}, "notes_on_the_results": {"notes": ["That share is the inverse of the electronic permittivity, which by perturbation theory in r²SCAN is 4.79, the mean of the principal values 4.69, 4.82 and 4.87.", "Band gap in DD-r²SCANH, with spin–orbit coupling: 5.57 eV, indirect, from the zone-boundary point k = (0, 0.5, 0.5) to Γ. The least direct gap is 5.88 eV, at Γ. Without the coupling the band gap is the same. Here k is in the reciprocal axes of the conventional cell."]}, "run_times": {"this_calculation": ["r²SCAN DFPT permittivity and Born charges with their ground state (16 atoms, 72 k-points, further k-points of its own for the field's response): 11 s on 16 vCPUs (AMD EPYC).", "r²SCAN-based global hybrid single point with band energies (16 atoms, 36 k-points, bands at 8 k-points): 3.1 min on 16 vCPUs (AMD EPYC).", "r²SCAN+SOC single point with band energies (16 atoms, 36 k-points, with a search for the band edges over many further k-points): 7 s on 16 vCPUs (AMD EPYC).", "r²SCAN-based global hybrid+SOC single point with band energies (16 atoms, 36 k-points, bands at 1 k-point): 1.9 min on 16 vCPUs (AMD EPYC).", "Together these used 84 vCPU-minutes."]}}